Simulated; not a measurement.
{"formula": "NdCdGa", "space_group": "P-62m", "property": "plasma frequency and Fermi velocity", "method": {"name": "r²SCAN", "program": "Our DFT code and BoltzTraP2 26.3.1", "known_error": "In our tests on 28 metals, its plasma frequencies missed the measured ones by 13% in the median and were mostly too high, most of all in the magnets Fe and FeSn, at 1.7 and 2.6 times the measured."}, "notes": ["BoltzTraP2 interpolated the bands from 96 irreducible k-points. The sums over the Fermi surface are at 300 K, without spin–orbit coupling. The plasma frequency is Drude's, unscreened. All electrons are taken to have one mean free path λ, which isn't calculated. Correlations that make electrons heavier are left out.", "The remaining notes are on the crystal's structure and ground state.", "Nd is calculated as trivalent, with its 4f electrons held in the core, so their moment and levels are left out. Its PAW file is pslibrary's, regenerated with an added f projector that was set by agreement with VASP."], "caution": "Some of these results are doubtful; see the notes after them.", "structure": {"cell": {"a": 7.398, "c": 4.486}, "sites": [["Nd", "3f", 0.4208, 0, 0], ["Cd", "3g", 0.7528, 0, 0.5], ["Ga", "1a", 0, 0, 0], ["Ga", "2d", "1/3", "2/3", 0.5]], "relaxed_in": "r²SCAN", "starting_structure": "a calculated one from the Materials Project"}, "values": {"plasma_frequency_eV": 1.42, "rms_fermi_velocity_1e5_m_per_s": 3.78, "resistivity_times_mean_free_path_1e-16_ohm_m2": 98.4, "lowest_plasma_frequency_eV": 1.01, "highest_plasma_frequency_eV": 2.0, "resistivity_times_mean_free_path_along_best_axis_1e-16_ohm_m2": 52.8, "resistivity_times_mean_free_path_along_worst_axis_1e-16_ohm_m2": 173}, "ground_state": {"method": "r²SCAN", "program": "our DFT code", "energy_above_hull_meV_per_atom": 0, "magnetic_order_without_4f_moments": "none"}, "notes_on_the_results": {"notes": ["The plasma frequency is 1.01 eV in the ab plane and 2.00 along c, with a root mean square of 1.42. On their own k-mesh, these sums have 0.13 states per eV and atom at the Fermi level.", "The resistivity times λ is 173 × 10⁻¹⁶ Ω m² in the ab plane and 52.8 along c, with a harmonic mean of 98.4.", "In this method it has few carriers, whose number rests on a slight overlap of the bands, so these figures are only rough."]}, "run_times": {"this_property": ["Our DFT code, r²SCAN single point with band energies, 2 runs (9 atoms, 243 k-points): 25 s (bands at 48 k-points) and 36 s (bands at 96 k-points) on 4 vCPUs (AMD EPYC).", "Our DFT code, r²SCAN single point with band energies (9 atoms, 243 k-points, bands at 320 k-points): 25 s on 16 vCPUs (AMD EPYC).", "BoltzTraP2, band interpolation and Boltzmann transport, 2 runs (9 atoms, 6 bands): 4 s (48 irreducible k-points) and 4 s (96 irreducible k-points) on 4 vCPUs (AMD EPYC).", "Together these used 11 vCPU-minutes."]}}